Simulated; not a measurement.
{"formula": "Ti12Al3Sb", "space_group": "Pmmm", "property": "Mössbauer parameters", "of": {"nucleus": "121Sb"}, "method": {"name": "r²SCAN", "program": "dft", "known_error": "In our tests its isomer shifts missed 16 measured ones by 0.5 mm/s on average, and its quadrupole couplings missed 83 measured ones of various elements, three of them Sb's, by 10% in the median."}, "notes": ["The parameters are for atoms at rest. Velocities are for the γ ray of 37.13 keV. The coupling is eQVzz, for the ground level's tabulated quadrupole moment Q of −543 mb (Stone, IAEA, INDC(NDS)-0833, 2021).", "The hyperfine field rests on the calculated magnetic order, leaves out its orbital and dipolar parts, and isn't given as a value. At Sb in Pd₂MnSb it was 15% too large (Phys. Rev. C 13, OSTI 7362589).", "The isomer shift is against InSb, from the density at the nucleus by a straight line that is fitted to the measured shifts of 16 sites. In our tests that line put InSb itself at +0.47 mm/s, and not at zero. How well it ranks similar crystals hasn't been tested.", "Spin–orbit coupling is left out, which can move the gradients at and beside Sb. In our tests it moved some heavy elements' by next to nothing, and Bi's in Bi₂Se₃ by over half.", "The gradients are those of the magnetic state, whose order, uneven filling of the orbitals or slight distortion can give a site a gradient or an asymmetry that the structure's symmetry forbids.", "The remaining notes are on the crystal's structure and ground state.", "r²SCAN can give a metal moments that are too large, or that the real one lacks, and can choose the wrong order."], "caution": "The crystal's structure or ground state is in some doubt; see the notes after the results.", "structure": {"cell": {"a": 5.184, "b": 5.183, "c": 10.332}, "sites": [["Ti", "2i", 0.2516, 0, 0], ["Ti", "2j", 0.2451, 0, 0.5], ["Ti", "2r", 0, 0.5, 0.125], ["Ti", "2r", 0, 0.5, 0.3719], ["Ti", "4v", 0.5, 0.2476, 0.2444], ["Al", "1f", 0.5, 0.5, 0], ["Al", "2q", 0, 0, 0.2511], ["Sb", "1h", 0.5, 0.5, 0.5]], "relaxed_in": "r²SCAN", "starting_structure": "a calculated one from the Alexandria database"}, "values": {"sites": {"Sb": {"isomer_shift_mm_per_s": 2.77, "quadrupole_coupling_mm_per_s": -0.86, "Vzz_1e21_V_per_m2": 1.96, "asymmetry": 0.04, "Vzz_axis": "along c", "contact_hyperfine_field_T": null}}}, "ground_state": {"method": "r²SCAN", "program": "dft", "energy_above_hull_meV_per_atom": 49, "magnetic_order": "ferromagnetic", "kind_of_order_is_decided_in_this_method": false}, "notes_on_the_results": {"notes": ["At Sb the calculation gives a contact hyperfine field of −20.7 T, counted as positive along the crystal's net spin moment.", "By Löwdin's projections, Sb's valence shell holds 1.51 s and 3.94 p electrons, of which the p orbital along the axis of Vzz holds 1.31 electrons, and the two across it 1.32 each on average. These counts move charge from anions to cations, so they compare only between sites with like neighbours, and to about 0.03 electron. In our tests an imbalance of under 0.2 electron followed the gradient poorly. In a few test crystals an s electron was worth about −19 mm/s of shift, and a p electron +1.", "The remaining notes are on the crystal's structure and ground state.", "The magnetic order is undecided, since the lowest states are too close to rank with confidence."]}, "run_times": {"this_property": ["r²SCAN single point with electric field gradients, 4 runs (16 atoms, spin-polarised): from 48 s to 2.1 min (both of those: 320 k-points) on 16 vCPUs, summing to 6.2 min.", "r²SCAN single point, 2 runs (16 atoms, 300 k-points, spin-polarised): 34 to 57 s each on 16 vCPUs (AMD EPYC).", "Together these used 2.1 vCPU-hours."]}}